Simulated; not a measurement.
{"formula": "Mo4O11", "space_group": "P1", "property": "relaxed structure and formation energy", "method": {"name": "r²SCAN+U (U = 2.7 eV on Mo)", "program": "dft", "known_error": "On oxides and halides with a U in our tests, it missed measured formation enthalpies by 0.03 eV per atom and volumes by 1% on average. Its competing phases and elements may have used any of our builds. Put on one zero, their energies agreed within 0.13 meV per atom in nine of ten, but about one magnetic run in fifty ended in another state."}, "notes": ["DFT took every step of the relaxation. No distortion of lower symmetry was looked for, except any that an order of spins or orbitals brings, so the crystal may be unstable against one.", "The hull is built from a list of measured and predicted phases of these elements, in the same method. Most of those were relaxed by a learned potential and then loosely by DFT, which in a few left the potential's cell as it was.", "The energies of the metals with a U, and of O₂, F₂ and Cl₂, each have a shift that is fitted to measured formation enthalpies.", "A label such as Mo1 counts that element's sites, in the structure's order.", "The formation energy is relative to Mo's fitted energy and O₂'s fitted energy.", "Its gap is called direct or indirect in the zone of the magnetic cell, which is twice as large as the crystal's primitive cell and folds its bands.", "The gap in r²SCAN+U may be too narrow, but a U on Mo or W can also open a gap in a crystal that is really a metal.", "r²SCAN+U can choose the wrong magnetic order, or give one to a crystal that really has none.", "With a U, an order of the d orbitals can distort a crystal far more than it really does."], "caution": "Some of these results are doubtful; see the notes after them.", "values": {"formation_energy_eV_per_atom": -1.929, "energy_above_hull_meV_per_atom": 4, "band_gap_eV": 0.76, "gap_is_direct": false, "least_direct_gap_eV": 0.82, "density_g_per_cm3": 3.99, "volume_Å3_per_atom": 15.53, "magnetic_order": "antiferromagnetic", "kind_of_order_is_decided_in_this_method": true, "net_moment_μB_per_formula_unit": 0.0, "dimensions_of_bonding": 3, "is_polar": true, "nearest_neighbours_Å": {"Mo–O": 1.74}, "neighbours": {"Mo1, Mo4, Mo6 and Mo7": "6 O (3 at 1.74 to 1.79 and 3 at 2.10 to 2.17 Å) [MoO₆ octahedron, uneven bonds, angles 77 to 103°]", "Mo2 and Mo8": "4 O at 1.75 to 1.78 Å [MoO₄ tetrahedron]", "Mo3": "6 O at 1.95 to 2.04 Å [MoO₆ octahedron]", "Mo5": "6 O at 1.77 to 2.10 Å [MoO₆ octahedron, uneven bonds, angles 84 to 100°]", "O1, O2, O4, O5, O6, O7, O8, O9, O10, O11, O13, O15, O16, O17, O19, O20, O21 and O22": "2 Mo (1 at 1.74 to 1.77 and 1 at 1.99 to 2.17 Å) (151 to 175° apart)", "O3 and O12": "2 Mo (1 at 1.78 and 1 at 2.10 Å) (140° apart)", "O14 and O18": "2 Mo at 1.79 to 1.99 Å (175 to 178° apart)"}, "shortest_distances_of_other_pairs_Å": {"Mo–Mo": 3.65}, "lowest_mixture_of_other_formulas": [{"formula": "Mo9O26", "space_group": "P2/c", "share_of_atoms": 0.875, "formation_energy_eV_per_atom": -1.916, "structure_is_from": "the Materials Project"}, {"formula": "MoO2", "space_group": "P4_2/mnm", "share_of_atoms": 0.125, "formation_energy_eV_per_atom": -2.052, "structure_is_from": "the Materials Project"}], "energy_above_that_mixture_meV_per_atom": 4}, "measured": ["Measured on Mo4O11 (phase not stated): formation enthalpy -2807 kJ/mol.", "Measured on Mo4O11 (mP60, P21/c): formation enthalpy -2834 kJ/mol (single crystal, 298.15 K, derived from peritectic phase equilibrium).", "Measured on Mo4O11 (phase not stated): formation enthalpy -2809.3 kJ/mol, or -1.9411 eV/atom (298 K).", "Measured on Mo4O11 (Pna21): volume 15.03 Å³/atom (diffraction)."], "structure": {"cell": {"a": 5.533, "b": 6.814, "c": 12.38, "alpha": 86.45, "beta": 89.72, "gamma": 89.97}, "sites": [["Mo", "1a", 0, 0, 0], ["Mo", "1a", 0.0015, 0.314, 0.239], ["Mo", "1a", 0.0042, 0.6648, 0.7669], ["Mo", "1a", 0.0079, 0.3344, 0.5328], ["Mo", "1a", 0.5015, 0.3453, 0.8849], ["Mo", "1a", 0.5056, 0.6614, 0.1246], ["Mo", "1a", 0.5082, 0.0005, 0.657], ["Mo", "1a", 0.5137, 0.6814, 0.4186], ["O", "1a", 0.0014, 0.8345, 0.8954], ["O", "1a", 0.0065, 0.1137, 0.1556], ["O", "1a", 0.0081, 0.2265, 0.3775], ["O", "1a", 0.009, 0.4999, 0.6365], ["O", "1a", 0.245, 0.1522, 0.9591], ["O", "1a", 0.249, 0.1804, 0.5743], ["O", "1a", 0.2538, 0.4628, 0.2081], ["O", "1a", 0.2574, 0.4891, 0.8332], ["O", "1a", 0.2631, 0.8107, 0.0831], ["O", "1a", 0.2643, 0.5296, 0.4487], ["O", "1a", 0.269, 0.8431, 0.7014], ["O", "1a", 0.5054, 0.769, 0.2799], ["O", "1a", 0.5059, 0.8801, 0.5032], ["O", "1a", 0.5086, 0.1673, 0.7634], ["O", "1a", 0.5118, 0.496, 0.0195], ["O", "1a", 0.7386, 0.4525, 0.2123], ["O", "1a", 0.7522, 0.152, 0.9613], ["O", "1a", 0.7528, 0.4917, 0.8297], ["O", "1a", 0.753, 0.8469, 0.6974], ["O", "1a", 0.7544, 0.1906, 0.5715], ["O", "1a", 0.7588, 0.8066, 0.0875], ["O", "1a", 0.7783, 0.5447, 0.4451]], "relaxed_in": "r²SCAN+U (U = 2.7 eV on Mo)", "before_relaxation": {"source": "a calculated one from the Open Quantum Materials Database", "space_group": "P2_1", "cell": {"a": 6.494, "b": 5.35, "c": 12.105, "beta": 94.48}, "sites": [["Mo", "2a", 0.0417, 0, 0.1795], ["Mo", "2a", 0.2568, 0.9842, 0.6889], ["Mo", "2a", 0.3519, 0.494, 0.0623], ["Mo", "2a", 0.3816, 0.0023, 0.4493], ["O", "2a", 0.0818, 0.1986, 0.7426], ["O", "2a", 0.1445, 0.9811, 0.5275], ["O", "2a", 0.1454, 0.6935, 0.7227], ["O", "2a", 0.1576, 0.2938, 0.1408], ["O", "2a", 0.1595, 0.492, 0.9341], ["O", "2a", 0.2186, 0.7948, 0.1137], ["O", "2a", 0.2372, 0.9908, 0.3206], ["O", "2a", 0.4332, 0.2503, 0.5916], ["O", "2a", 0.459, 0.0023, 0.8001], ["O", "2a", 0.4702, 0.1984, 0.0133], ["O", "2a", 0.4751, 0.7874, 0.5924]]}}, "notes_on_the_results": {"notes": ["The crystal's relaxation began in space group P2_1 with 30 atoms in the primitive cell, and didn't keep that symmetry.", "Through its 4 to 6 O, each Mo shares corners with 4 to 6 Mo (Mo–O–Mo 140 to 178°).", "Another structure of this formula, one from the Materials Project in space group Pc, is level with the crystal, and has nearly the same volume.", "Occupations of the d shells' natural orbitals, out of 1 for each spin, with U = 2.7 eV on Mo: Mo1, majority 0.43, 0.42, 0.39 × 2, 0.35 and minority 0.41, 0.39 × 2, 0.38, 0.33; Mo7, majority 0.44, 0.42, 0.40, 0.38 × 2 and minority 0.42, 0.41, 0.38 × 2, 0.31; Mo4, majority 0.43, 0.42, 0.39 × 2, 0.36 and minority 0.40, 0.39, 0.38 × 2, 0.34; Mo6, majority 0.42, 0.40 × 2, 0.39, 0.36 and minority 0.40, 0.39 × 2, 0.38, 0.35. Other sites are left out.", "The electrons with a U may settle in several states, and this is the lowest that a search found in this cell. The orbitals with a U have less symmetry than the starting structure, and the atoms were free to follow."]}, "run_times": {"relaxation_and_ground_state": ["The learned potential PET-MAD, first guess at the structure, which DFT may not use (30 atoms): 21 s on 4 vCPUs (AMD EPYC).", "r²SCAN+U single point, 159 runs: from 12 s (30 atoms, 48 k-points, spin-polarised, light settings) to 6.8 min (60 atoms, 24 k-points, spin-polarised, light settings) on 16 vCPUs, summing to 3.0 h.", "r²SCAN+U search for the lowest filling of the orbitals, 8 runs (30 atoms, 9 k-points, spin-polarised, light settings): 2.4 to 24 min each on 4 vCPUs (Intel Xeon), summing to 84 min.", "r²SCAN+U search for the lowest filling of the orbitals, 2 runs (60 atoms, 4 k-points, spin-polarised, light settings): 31 to 82 s each on 16 vCPUs.", "r²SCAN+U relaxation, 34 runs: from 67 s (30 atoms, 48 k-points, spin-polarised, 2 steps) to 17 min (60 atoms, 24 k-points, spin-polarised, 19 steps) on 16 vCPUs, summing to 3.8 h.", "r²SCAN+U single point, 2 runs (spin-polarised, light settings): 2.7 min (30 atoms, 48 k-points) and 4.9 min (60 atoms, 24 k-points) on 16 vCPUs (Intel Xeon).", "r²SCAN+U single point, 2 runs (30 atoms, 96 k-points, spin-polarised): 9.0 to 15 min each on 32 vCPUs (Intel Xeon).", "r²SCAN+U single point with band energies, 2 runs (60 atoms, 60 k-points, spin-polarised): 4.4 min (bands at 105 k-points) and 5.2 min (bands at 75 k-points) on 16 vCPUs.", "Together these used 134 vCPU-hours."]}}